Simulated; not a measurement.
{"material": "amorphous Si₀.₉P₀.₁O₂.₀₅ on 4H-SiC", "family": "amorphous insulators on GaN and silicon carbide", "design": {"channel": "4H-SiC", "host": "Si", "guest": "P", "share": 0.1, "nitrogen": 0}, "what": "one periodic stack of amorphous Si₀.₉P₀.₁O₂.₀₅ and 4H-SiC(0001), with two interfaces", "formula": "C120H24O84P4Si151", "method": "Quenched from the melt with the learned potential PET-MAD, and partly relaxed in r²SCAN with the channel's inner planes held. The barriers use this stack's line-up, HSE06 edges for the channel, and dielectric-dependent PBE0 edges for the vibrating glass. The channel is two mirrored halves, whose backs are capped with hydrogen and face each other across a gap.", "check_against_measurements": {"summary": "Barriers for holes were compared with 18 photoemission values from three groups, mostly of simple oxides on GaN. A change of insulator within one group's values was 0.63 eV off, against 1.03 eV for predicting no change, but among the metal oxides alone it was hardly better than predicting no change. Barriers for electrons failed the same check (1.6 eV off, no better than no change), and oxynitrides, the interface's own dipole and the other properties are unchecked.", "properties": {"barrier for holes": {"bar": "missed, with an error in a change of 0.63 eV, where 0.5 was allowed and predicting no change gives 1.03", "least_change_taken_as_resolved": "0.65 eV"}}, "failed": {"barrier for electrons": "an error in a change of 1.63 eV, against a bar of 0.50 and 1.60 for predicting no change"}}, "known_limit": "Against 12 measured cases on GaN and SiC, ten of this method's conduction edges were within about 0.8 eV, as often high as low. MgO's was about 3 eV too low, and that of an oxide of Al and Ti 1.5 eV too high. So a change in the barrier for electrons between insulators was no better than predicting none.", "caveats": ["By our own rule, a cell is partly crystallised if its cations' strongest Bragg peak is over half a perfect crystal's. Glassy ones have 0.15 to 0.4 of it, and some lie between.", "The hybrid's gaps of these glasses can miss those of real films by about 2 eV either way. Silica's is 9.9 eV against a measured 8.9 (Afanas'ev and Stesmans, 2000), and MgO's barriers on GaN are 2.3 eV for holes and 0.1 for electrons, against a measured 1.2 and 2.8 (Supardan and colleagues, 2019)."], "against_photoemission": "This very pair wasn't compared. In the check's SiO₂ on 4H-SiC, the insulator's conduction edge over the channel's valence edge is 0.13 eV above one group's measured value, and the barrier for holes is 0.88 eV above one group's measured value. This design may miss by another amount.", "quench_ps": 13.8, "partly_crystallised": false, "strongest_bragg_peak_of_the_cations": 0.276, "barriers_ev": {"electrons": 3.936, "holes": 2.647}, "r2scan_gap_at_one_k_point_ev": 1.146, "largest_force_left_ev_angstrom": 0.076, "structure_from_learned_potential": {"lattice_angstrom": [[9.228, 5.328, 0.0], [-9.228, 5.328, 0.0], [0.0, 0.0, 46.201]], "sites_fractional": [["Si", 0.0035, 0.5055, 0.593], ["Si", 0.1668, 0.8391, 0.5949], ["Si", 0.0004, 0.0058, 0.5927], ["Si", 0.1655, 0.3354, 0.5914], ["Si", 0.3366, 0.6727, 0.5932], ["Si", 0.3301, 0.1707, 0.5931], ["Si", 0.4991, 0.503, 0.592], ["Si", 0.6653, 0.8351, 0.5925], ["Si", 0.4998, 0.9994, 0.5926], ["Si", 0.665, 0.3386, 0.5934], ["Si", 0.8313, 0.668, 0.5932], ["Si", 0.8316, 0.1729, 0.5961], ["C", 0.1694, 0.6733, 0.5803], ["C", 0.3333, 0.0038, 0.5807], ["C", 0.1658, 0.1689, 0.5778], ["C", 0.3328, 0.504, 0.5798], ["C", 0.5006, 0.8353, 0.5779], ["C", 0.498, 0.335, 0.5793], ["C", 0.6669, 0.6696, 0.5789], ["C", 0.8322, 0.0052, 0.581], ["C", 0.6659, 0.1709, 0.581], ["C", 0.8343, 0.5027, 0.5797], ["C", 0.9987, 0.8357, 0.5808], ["C", 0.9977, 0.3354, 0.58], ["Si", 0.1674, 0.6683, 0.539], ["Si", 0.3331, 0.0004, 0.5391], ["Si", 0.1666, 0.1668, 0.538], ["Si", 0.3334, 0.5009, 0.5386], ["Si", 0.4999, 0.8334, 0.538], ["Si", 0.4994, 0.3332, 0.5385], ["Si", 0.6668, 0.6673, 0.5384], ["Si", 0.8331, 0.0015, 0.5392], ["Si", 0.6669, 0.1676, 0.5392], ["Si", 0.8335, 0.5003, 0.5388], ["Si", 0.9998, 0.8335, 0.5391], ["Si", 0.9988, 0.333, 0.5389], ["C", 0.1667, 0.5, 0.5252], ["C", 0.3333, 0.8333, 0.5252], ["C", 0.1667, 1.0, 0.5252], ["C", 0.3333, 0.3333, 0.5252], ["C", 0.5, 0.6667, 0.5252], ["C", 0.5, 0.1667, 0.5252], ["C", 0.6667, 0.5, 0.5252], ["C", 0.8333, 0.8333, 0.5252], ["C", 0.6667, 1.0, 0.5252], ["C", 0.8333, 0.3333, 0.5252], ["C", 0.0, 0.6667, 0.5252], ["C", 0.0, 0.1667, 0.5252], ["Si", 0.1667, 0.5, 0.4842], ["Si", 0.3333, 0.8333, 0.4842], ["Si", 0.1667, 1.0, 0.4842], ["Si", 0.3333, 0.3333, 0.4842], ["Si", 0.5, 0.6667, 0.4842], ["Si", 0.5, 0.1667, 0.4842], ["Si", 0.6667, 0.5, 0.4842], ["Si", 0.8333, 0.8333, 0.4842], ["Si", 0.6667, 1.0, 0.4842], ["Si", 0.8333, 0.3333, 0.4842], ["Si", 0.0, 0.6667, 0.4842], ["Si", 0.0, 0.1667, 0.4842], ["C", 0.1667, 0.6667, 0.4705], ["C", 0.3333, 0.0, 0.4705], ["C", 0.1667, 0.1667, 0.4705], ["C", 0.3333, 0.5, 0.4705], ["C", 0.5, 0.8333, 0.4705], ["C", 0.5, 0.3333, 0.4705], ["C", 0.6667, 0.6667, 0.4705], ["C", 0.8333, 0.0, 0.4705], ["C", 0.6667, 0.1667, 0.4705], ["C", 0.8333, 0.5, 0.4705], ["C", 0.0, 0.8333, 0.4705], ["C", 0.0, 0.3333, 0.4705], ["Si", 0.1667, 0.6667, 0.4297], ["Si", 0.3333, 0.0, 0.4297], ["Si", 0.1667, 0.1667, 0.4297], ["Si", 0.3333, 0.5, 0.4297], ["Si", 0.5, 0.8333, 0.4297], ["Si", 0.5, 0.3333, 0.4297], ["Si", 0.6667, 0.6667, 0.4297], ["Si", 0.8333, 0.0, 0.4297], ["Si", 0.6667, 0.1667, 0.4297], ["Si", 0.8333, 0.5, 0.4297], ["Si", 0.0, 0.8333, 0.4297], ["Si", 0.0, 0.3333, 0.4297], ["C", 1.0, 0.5, 0.4162], ["C", 0.1667, 0.8333, 0.4162], ["C", 0.0, 0.0, 0.4162], ["C", 0.1667, 0.3333, 0.4162], ["C", 0.3333, 0.6667, 0.4162], ["C", 0.3333, 0.1667, 0.4162], ["C", 0.5, 0.5, 0.4162], ["C", 0.6667, 0.8333, 0.4162], ["C", 0.5, 1.0, 0.4162], ["C", 0.6667, 0.3333, 0.4162], ["C", 0.8333, 0.6667, 0.4162], ["C", 0.8333, 0.1667, 0.4162], ["Si", 1.0, 0.5, 0.3752], ["Si", 0.1667, 0.8333, 0.3752], ["Si", 0.0, 0.0, 0.3752], ["Si", 0.1667, 0.3333, 0.3752], ["Si", 0.3333, 0.6667, 0.3752], ["Si", 0.3333, 0.1667, 0.3752], ["Si", 0.5, 0.5, 0.3752], ["Si", 0.6667, 0.8333, 0.3752], ["Si", 0.5, 1.0, 0.3752], ["Si", 0.6667, 0.3333, 0.3752], ["Si", 0.8333, 0.6667, 0.3752], ["Si", 0.8333, 0.1667, 0.3752], ["C", 0.1667, 0.6667, 0.3615], ["C", 0.3333, 0.0, 0.3615], ["C", 0.1667, 0.1667, 0.3615], ["C", 0.3333, 0.5, 0.3615], ["C", 0.5, 0.8333, 0.3615], ["C", 0.5, 0.3333, 0.3615], ["C", 0.6667, 0.6667, 0.3615], ["C", 0.8333, 0.0, 0.3615], ["C", 0.6667, 0.1667, 0.3615], ["C", 0.8333, 0.5, 0.3615], ["C", 0.0, 0.8333, 0.3615], ["C", 0.0, 0.3333, 0.3615], ["H", 0.1667, 0.6667, 0.3384], ["H", 0.3333, 0.0, 0.3384], ["H", 0.1667, 0.1667, 0.3384], ["H", 0.3333, 0.5, 0.3384], ["H", 0.5, 0.8333, 0.3384], ["H", 0.5, 0.3333, 0.3384], ["H", 0.6667, 0.6667, 0.3384], ["H", 0.8333, 0.0, 0.3384], ["H", 0.6667, 0.1667, 0.3384], ["H", 0.8333, 0.5, 0.3384], ["H", 0.0, 0.8333, 0.3384], ["H", 0.0, 0.3333, 0.3384], ["Si", 0.9981, 0.5003, 0.002], ["Si", 0.1641, 0.8301, 0.0013], ["Si", 0.0027, 0.0034, 0.0005], ["Si", 0.165, 0.3347, 0.0017], ["Si", 0.3271, 0.6611, 0.9997], ["Si", 0.3303, 0.1689, 1.0], ["Si", 0.5049, 0.503, 0.9982], ["Si", 0.6652, 0.8386, 0.9998], ["Si", 0.5002, 0.0022, 0.001], ["Si", 0.6684, 0.3406, 0.9991], ["Si", 0.8343, 0.6703, 0.0014], ["Si", 0.8299, 0.1666, 0.0007], ["C", 0.1661, 0.6662, 0.0148], ["C", 0.3326, 0.0012, 0.0127], ["C", 0.1661, 0.1689, 0.0144], ["C", 0.3367, 0.5004, 0.0132], ["C", 0.4959, 0.8321, 0.0129], ["C", 0.4995, 0.3347, 0.0127], ["C", 0.6661, 0.6717, 0.0131], ["C", 0.8334, 0.0014, 0.0132], ["C", 0.6658, 0.171, 0.0133], ["C", 0.8331, 0.5026, 0.0144], ["C", 0.0005, 0.8361, 0.014], ["C", 0.996, 0.3314, 0.0145], ["Si", 0.1668, 0.6667, 0.0551], ["Si", 0.3334, 0.0003, 0.0544], ["Si", 0.1667, 0.1673, 0.055], ["Si", 0.3348, 0.5002, 0.0543], ["Si", 0.4989, 0.8324, 0.0544], ["Si", 0.4998, 0.3338, 0.0541], ["Si", 0.666, 0.6677, 0.0543], ["Si", 0.8335, 0.0001, 0.0546], ["Si", 0.6667, 0.1682, 0.0546], ["Si", 0.8331, 0.5001, 0.0549], ["Si", 0.9999, 0.8336, 0.0549], ["Si", 0.9988, 0.3324, 0.0551], ["C", 0.1667, 0.5, 0.068], ["C", 0.3333, 0.8333, 0.068], ["C", 0.1667, 1.0, 0.068], ["C", 0.3333, 0.3333, 0.068], ["C", 0.5, 0.6667, 0.068], ["C", 0.5, 0.1667, 0.068], ["C", 0.6667, 0.5, 0.068], ["C", 0.8333, 0.8333, 0.068], ["C", 0.6667, 1.0, 0.068], ["C", 0.8333, 0.3333, 0.068], ["C", 0.0, 0.6667, 0.068], ["C", 0.0, 0.1667, 0.068], ["Si", 0.1667, 0.5, 0.109], ["Si", 0.3333, 0.8333, 0.109], ["Si", 0.1667, 1.0, 0.109], ["Si", 0.3333, 0.3333, 0.109], ["Si", 0.5, 0.6667, 0.109], ["Si", 0.5, 0.1667, 0.109], ["Si", 0.6667, 0.5, 0.109], ["Si", 0.8333, 0.8333, 0.109], ["Si", 0.6667, 1.0, 0.109], ["Si", 0.8333, 0.3333, 0.109], ["Si", 0.0, 0.6667, 0.109], ["Si", 0.0, 0.1667, 0.109], ["C", 0.1667, 0.6667, 0.1226], ["C", 0.3333, 0.0, 0.1226], ["C", 0.1667, 0.1667, 0.1226], ["C", 0.3333, 0.5, 0.1226], ["C", 0.5, 0.8333, 0.1226], ["C", 0.5, 0.3333, 0.1226], ["C", 0.6667, 0.6667, 0.1226], ["C", 0.8333, 0.0, 0.1226], ["C", 0.6667, 0.1667, 0.1226], ["C", 0.8333, 0.5, 0.1226], ["C", 0.0, 0.8333, 0.1226], ["C", 0.0, 0.3333, 0.1226], ["Si", 0.1667, 0.6667, 0.1635], ["Si", 0.3333, 0.0, 0.1635], ["Si", 0.1667, 0.1667, 0.1635], ["Si", 0.3333, 0.5, 0.1635], ["Si", 0.5, 0.8333, 0.1635], ["Si", 0.5, 0.3333, 0.1635], ["Si", 0.6667, 0.6667, 0.1635], ["Si", 0.8333, 0.0, 0.1635], ["Si", 0.6667, 0.1667, 0.1635], ["Si", 0.8333, 0.5, 0.1635], ["Si", 0.0, 0.8333, 0.1635], ["Si", 0.0, 0.3333, 0.1635], ["C", 1.0, 0.5, 0.177], ["C", 0.1667, 0.8333, 0.177], ["C", 0.0, 0.0, 0.177], ["C", 0.1667, 0.3333, 0.177], ["C", 0.3333, 0.6667, 0.177], ["C", 0.3333, 0.1667, 0.177], ["C", 0.5, 0.5, 0.177], ["C", 0.6667, 0.8333, 0.177], ["C", 0.5, 1.0, 0.177], ["C", 0.6667, 0.3333, 0.177], ["C", 0.8333, 0.6667, 0.177], ["C", 0.8333, 0.1667, 0.177], ["Si", 1.0, 0.5, 0.218], ["Si", 0.1667, 0.8333, 0.218], ["Si", 0.0, 0.0, 0.218], ["Si", 0.1667, 0.3333, 0.218], ["Si", 0.3333, 0.6667, 0.218], ["Si", 0.3333, 0.1667, 0.218], ["Si", 0.5, 0.5, 0.218], ["Si", 0.6667, 0.8333, 0.218], ["Si", 0.5, 1.0, 0.218], ["Si", 0.6667, 0.3333, 0.218], ["Si", 0.8333, 0.6667, 0.218], ["Si", 0.8333, 0.1667, 0.218], ["C", 0.1667, 0.6667, 0.2316], ["C", 0.3333, 0.0, 0.2316], ["C", 0.1667, 0.1667, 0.2316], ["C", 0.3333, 0.5, 0.2316], ["C", 0.5, 0.8333, 0.2316], ["C", 0.5, 0.3333, 0.2316], ["C", 0.6667, 0.6667, 0.2316], ["C", 0.8333, 0.0, 0.2316], ["C", 0.6667, 0.1667, 0.2316], ["C", 0.8333, 0.5, 0.2316], ["C", 0.0, 0.8333, 0.2316], ["C", 0.0, 0.3333, 0.2316], ["H", 0.1667, 0.6667, 0.2548], ["H", 0.3333, 0.0, 0.2548], ["H", 0.1667, 0.1667, 0.2548], ["H", 0.3333, 0.5, 0.2548], ["H", 0.5, 0.8333, 0.2548], ["H", 0.5, 0.3333, 0.2548], ["H", 0.6667, 0.6667, 0.2548], ["H", 0.8333, 0.0, 0.2548], ["H", 0.6667, 0.1667, 0.2548], ["H", 0.8333, 0.5, 0.2548], ["H", 0.0, 0.8333, 0.2548], ["H", 0.0, 0.3333, 0.2548], ["O", 0.1495, 0.1933, 0.6738], ["Si", 0.9809, 0.6904, 0.7597], ["Si", 0.8844, 0.6599, 0.8983], ["O", 0.3067, 0.1752, 0.6286], ["O", 0.8174, 0.5719, 0.7697], ["O", 0.8448, 0.8592, 0.7842], ["O", 0.3095, 0.2983, 0.7531], ["O", 0.4394, 0.8581, 0.8294], ["O", 0.7123, 0.6146, 0.8172], ["O", 0.5494, 0.4843, 0.7312], ["O", 0.1329, 0.3389, 0.7157], ["Si", 0.461, 0.2015, 0.8052], ["O", 0.38, 0.5975, 0.8363], ["O", 0.5248, 0.0067, 0.965], ["O", 0.3638, 0.2793, 0.8062], ["O", 0.2841, 0.8004, 0.9227], ["O", 0.7347, 0.5583, 0.916], ["O", 0.3988, 0.2946, 0.7014], ["O", 0.6875, 0.8602, 0.827], ["Si", 0.1464, 0.4847, 0.9525], ["Si", 0.244, 0.6808, 0.7561], ["O", 0.0931, 0.9238, 0.6829], ["O", 0.1686, 0.9624, 0.9247], ["O", 0.0208, 0.5162, 0.6277], ["P", 0.4301, 0.6172, 0.8692], ["O", 0.4013, 0.5347, 0.6896], ["O", 0.2872, 0.6129, 0.7293], ["O", 0.0607, 0.8076, 0.7865], ["O", 0.482, 0.5226, 0.8798], ["Si", 0.2441, 0.4995, 0.7032], ["O", 0.2956, 0.6273, 0.9649], ["O", 0.9485, 0.8749, 0.8301], ["O", 0.5065, 0.2309, 0.7435], ["Si", 0.0894, 0.9486, 0.7175], ["O", 0.1025, 0.4501, 0.9196], ["O", 0.018, 0.0524, 0.7206], ["Si", 0.5073, 0.8342, 0.6415], ["O", 0.7989, 0.1413, 0.9644], ["O", 0.6615, 0.3632, 0.6289], ["O", 0.3294, 0.1986, 0.8801], ["O", 0.8774, 0.3875, 0.6728], ["O", 0.3039, 0.8484, 0.7528], ["O", 0.6351, 0.1377, 0.6751], ["O", 0.6511, 0.0097, 0.9189], ["Si", 0.0138, 0.9248, 0.7937], ["O", 0.0638, 0.6796, 0.674], ["O", 0.3083, 0.1616, 0.9648], ["O", 0.9064, 0.8159, 0.8874], ["O", 0.7201, 0.2759, 0.8997], ["Si", 0.0253, 0.9202, 0.8636], ["O", 0.0122, 0.6955, 0.9222], ["P", 0.436, 0.3155, 0.7348], ["O", 0.0474, 0.077, 0.8697], ["Si", 0.1423, 0.4595, 0.8859], ["Si", 0.1685, 0.8483, 0.6652], ["O", 0.1562, 0.1936, 0.9211], ["O", 0.8265, 0.1849, 0.6316], ["O", 0.02, 0.031, 0.6279], ["Si", 0.6294, 0.1169, 0.8907], ["O", 0.4434, 0.1284, 0.8367], ["O", 0.9243, 0.6126, 0.8684], ["Si", 0.7712, 0.7848, 0.8149], ["Si", 0.5856, 0.8977, 0.8473], ["Si", 0.3535, 0.0723, 0.8662], ["O", 0.6625, 0.8717, 0.9635], ["O", 0.1653, 0.8514, 0.63], ["O", 0.0151, 0.4373, 0.8648], ["O", 0.2488, 0.0297, 0.7321], ["O", 0.5169, 0.5048, 0.6273], ["O", 0.8231, 0.6596, 0.9664], ["O", 0.8858, 0.4967, 0.8188], ["O", 0.8076, 0.6476, 0.6288], ["O", 0.1651, 0.5132, 0.6749], ["O", 0.3611, 0.6922, 0.6287], ["O", 0.0118, 0.4952, 0.9671], ["Si", 0.0419, 0.184, 0.6994], ["O", 0.1594, 0.6639, 0.8333], ["Si", 0.3136, 0.6926, 0.8204], ["O", 0.5004, 0.0173, 0.7225], ["O", 0.1508, 0.8175, 0.9665], ["Si", 0.8036, 0.2143, 0.666], ["Si", 0.1639, 0.0879, 0.9443], ["O", 0.1867, 0.3458, 0.8754], ["Si", 0.2308, 0.268, 0.7868], ["O", 0.1662, 0.3216, 0.6265], ["P", 0.164, 0.8163, 0.9324], ["Si", 0.7562, 0.5, 0.8013], ["Si", 0.1859, 0.206, 0.8863], ["Si", 0.6899, 0.5197, 0.9496], ["O", 0.1577, 0.357, 0.7935], ["O", 0.0209, 0.0147, 0.9652], ["O", 0.0675, 0.6045, 0.7554], ["Si", 0.0305, 0.5237, 0.6625], ["O", 0.523, 0.8583, 0.676], ["O", 0.503, 0.9745, 0.6274], ["O", 0.1196, 0.0874, 0.7879], ["O", 0.6788, 0.3718, 0.964], ["O", 0.6722, 0.0541, 0.8618], ["O", 0.625, 0.3371, 0.8008], ["P", 0.6598, 0.0083, 0.9511], ["Si", 0.5059, 0.4727, 0.696], ["O", 0.9858, 0.7913, 0.7329], ["O", 0.6475, 0.8308, 0.628], ["Si", 0.6598, 0.5075, 0.6409], ["O", 0.1547, 0.3471, 0.9667], ["O", 0.5397, 0.5117, 0.9628], ["Si", 0.1616, 0.1779, 0.6402], ["O", 0.3069, 0.6616, 0.7866], ["O", 0.8891, 0.1558, 0.6862], ["O", 0.5437, 0.7817, 0.8738], ["O", 0.4512, 0.0388, 0.888], ["O", 0.335, 0.9351, 0.676], ["Si", 0.9971, 0.5522, 0.8453], ["O", 0.1841, 0.9335, 0.8615], ["Si", 0.4981, 0.9907, 0.6885], ["O", 0.4123, 0.0685, 0.7826], ["O", 0.642, 0.5158, 0.6754], ["O", 0.2946, 0.6123, 0.8843], ["Si", 0.3889, 0.0247, 0.7473]]}, "structure_after_r2scan": {"lattice_angstrom": [[9.228, 5.328, 0.0], [-9.228, 5.328, 0.0], [0.0, 0.0, 46.201]], "sites_fractional": [["Si", 0.0043, 0.5032, 0.593], ["Si", 0.1672, 0.8367, 0.5947], ["Si", 0.0007, 0.0036, 0.5926], ["Si", 0.1657, 0.3331, 0.5916], ["Si", 0.3365, 0.6706, 0.5928], ["Si", 0.331, 0.1688, 0.5928], ["Si", 0.5, 0.5012, 0.592], ["Si", 0.6658, 0.8332, 0.5921], ["Si", 0.5006, 0.9978, 0.5925], ["Si", 0.6658, 0.3368, 0.5932], ["Si", 0.8317, 0.6661, 0.5931], ["Si", 0.8322, 0.1706, 0.5958], ["C", 0.1693, 0.6713, 0.5801], ["C", 0.334, 0.0019, 0.5806], ["C", 0.1663, 0.1673, 0.5777], ["C", 0.3331, 0.5018, 0.5799], ["C", 0.5009, 0.8338, 0.5777], ["C", 0.4987, 0.3335, 0.5791], ["C", 0.6674, 0.6681, 0.5788], ["C", 0.8328, 0.0033, 0.5808], ["C", 0.6664, 0.1692, 0.5809], ["C", 0.8355, 0.5012, 0.5797], ["C", 0.9992, 0.834, 0.5808], ["C", 0.9985, 0.3338, 0.58], ["Si", 0.1674, 0.668, 0.539], ["Si", 0.3333, 0.0001, 0.5392], ["Si", 0.1666, 0.1666, 0.538], ["Si", 0.3335, 0.5005, 0.5387], ["Si", 0.4999, 0.8331, 0.538], ["Si", 0.4995, 0.3328, 0.5386], ["Si", 0.6668, 0.667, 0.5384], ["Si", 0.8332, 0.0011, 0.5392], ["Si", 0.6669, 0.1673, 0.5393], ["Si", 0.8338, 0.5001, 0.5389], ["Si", 0.9997, 0.8331, 0.5392], ["Si", 0.999, 0.3327, 0.539], ["C", 0.1667, 0.5, 0.5252], ["C", 0.3333, 0.8333, 0.5252], ["C", 0.1667, 1.0, 0.5252], ["C", 0.3333, 0.3333, 0.5252], ["C", 0.5, 0.6667, 0.5252], ["C", 0.5, 0.1667, 0.5252], ["C", 0.6667, 0.5, 0.5252], ["C", 0.8333, 0.8333, 0.5252], ["C", 0.6667, 1.0, 0.5252], ["C", 0.8333, 0.3333, 0.5252], ["C", 0.0, 0.6667, 0.5252], ["C", 0.0, 0.1667, 0.5252], ["Si", 0.1667, 0.5, 0.4842], ["Si", 0.3333, 0.8333, 0.4842], ["Si", 0.1667, 1.0, 0.4842], ["Si", 0.3333, 0.3333, 0.4842], ["Si", 0.5, 0.6667, 0.4842], ["Si", 0.5, 0.1667, 0.4842], ["Si", 0.6667, 0.5, 0.4842], ["Si", 0.8333, 0.8333, 0.4842], ["Si", 0.6667, 1.0, 0.4842], ["Si", 0.8333, 0.3333, 0.4842], ["Si", 0.0, 0.6667, 0.4842], ["Si", 0.0, 0.1667, 0.4842], ["C", 0.1667, 0.6667, 0.4705], ["C", 0.3333, 0.0, 0.4705], ["C", 0.1667, 0.1667, 0.4705], ["C", 0.3333, 0.5, 0.4705], ["C", 0.5, 0.8333, 0.4705], ["C", 0.5, 0.3333, 0.4705], ["C", 0.6667, 0.6667, 0.4705], ["C", 0.8333, 0.0, 0.4705], ["C", 0.6667, 0.1667, 0.4705], ["C", 0.8333, 0.5, 0.4705], ["C", 0.0, 0.8333, 0.4705], ["C", 0.0, 0.3333, 0.4705], ["Si", 0.1667, 0.6667, 0.4297], ["Si", 0.3333, 0.0, 0.4297], ["Si", 0.1667, 0.1667, 0.4297], ["Si", 0.3333, 0.5, 0.4297], ["Si", 0.5, 0.8333, 0.4297], ["Si", 0.5, 0.3333, 0.4297], ["Si", 0.6667, 0.6667, 0.4297], ["Si", 0.8333, 0.0, 0.4297], ["Si", 0.6667, 0.1667, 0.4297], ["Si", 0.8333, 0.5, 0.4297], ["Si", 0.0, 0.8333, 0.4297], ["Si", 0.0, 0.3333, 0.4297], ["C", 1.0, 0.5, 0.4162], ["C", 0.1667, 0.8333, 0.4162], ["C", 0.0, 0.0, 0.4162], ["C", 0.1667, 0.3333, 0.4162], ["C", 0.3333, 0.6667, 0.4162], ["C", 0.3333, 0.1667, 0.4162], ["C", 0.5, 0.5, 0.4162], ["C", 0.6667, 0.8333, 0.4162], ["C", 0.5, 1.0, 0.4162], ["C", 0.6667, 0.3333, 0.4162], ["C", 0.8333, 0.6667, 0.4162], ["C", 0.8333, 0.1667, 0.4162], ["Si", 1.0, 0.5, 0.3752], ["Si", 0.1667, 0.8333, 0.3752], ["Si", 0.0, 0.0, 0.3752], ["Si", 0.1667, 0.3333, 0.3752], ["Si", 0.3333, 0.6667, 0.3752], ["Si", 0.3333, 0.1667, 0.3752], ["Si", 0.5, 0.5, 0.3752], ["Si", 0.6667, 0.8333, 0.3752], ["Si", 0.5, 1.0, 0.3752], ["Si", 0.6667, 0.3333, 0.3752], ["Si", 0.8333, 0.6667, 0.3752], ["Si", 0.8333, 0.1667, 0.3752], ["C", 0.1667, 0.6667, 0.3615], ["C", 0.3333, 0.0, 0.3615], ["C", 0.1667, 0.1667, 0.3615], ["C", 0.3333, 0.5, 0.3615], ["C", 0.5, 0.8333, 0.3615], ["C", 0.5, 0.3333, 0.3615], ["C", 0.6667, 0.6667, 0.3615], ["C", 0.8333, 0.0, 0.3615], ["C", 0.6667, 0.1667, 0.3615], ["C", 0.8333, 0.5, 0.3615], ["C", 0.0, 0.8333, 0.3615], ["C", 0.0, 0.3333, 0.3615], ["H", 0.1667, 0.6667, 0.3384], ["H", 0.3333, 0.0, 0.3384], ["H", 0.1667, 0.1667, 0.3384], ["H", 0.3333, 0.5, 0.3384], ["H", 0.5, 0.8333, 0.3384], ["H", 0.5, 0.3333, 0.3384], ["H", 0.6667, 0.6667, 0.3384], ["H", 0.8333, 0.0, 0.3384], ["H", 0.6667, 0.1667, 0.3384], ["H", 0.8333, 0.5, 0.3384], ["H", 0.0, 0.8333, 0.3384], ["H", 0.0, 0.3333, 0.3384], ["Si", 0.9984, 0.4977, 0.0016], ["Si", 0.1639, 0.8273, 0.0011], ["Si", 0.0027, 0.0006, 0.0003], ["Si", 0.1651, 0.3318, 0.0015], ["Si", 0.3267, 0.658, 0.9994], ["Si", 0.3302, 0.1655, 0.9999], ["Si", 0.5046, 0.4999, 0.998], ["Si", 0.6653, 0.8354, 0.9999], ["Si", 0.5003, 0.9996, 0.0006], ["Si", 0.668, 0.3374, 0.9991], ["Si", 0.834, 0.6673, 0.001], ["Si", 0.8304, 0.1641, 0.0005], ["C", 0.1659, 0.664, 0.0147], ["C", 0.3327, 0.9983, 0.0126], ["C", 0.1662, 0.1665, 0.0144], ["C", 0.3368, 0.498, 0.0132], ["C", 0.4957, 0.8295, 0.0127], ["C", 0.4989, 0.3317, 0.0127], ["C", 0.6661, 0.6691, 0.013], ["C", 0.8338, 0.999, 0.0132], ["C", 0.6659, 0.1685, 0.0132], ["C", 0.8335, 0.5002, 0.0142], ["C", 0.0002, 0.8333, 0.0138], ["C", 0.9961, 0.3291, 0.0144], ["Si", 0.1667, 0.6662, 0.0549], ["Si", 0.3335, 0.9998, 0.0543], ["Si", 0.1667, 0.1669, 0.0548], ["Si", 0.3349, 0.4998, 0.0542], ["Si", 0.4985, 0.8317, 0.0542], ["Si", 0.4995, 0.3331, 0.054], ["Si", 0.666, 0.6673, 0.0542], ["Si", 0.8338, 0.9997, 0.0544], ["Si", 0.6667, 0.1679, 0.0544], ["Si", 0.8334, 0.4998, 0.0547], ["Si", 0.9997, 0.8331, 0.0546], ["Si", 0.9985, 0.3319, 0.0549], ["C", 0.1667, 0.5, 0.068], ["C", 0.3333, 0.8333, 0.068], ["C", 0.1667, 1.0, 0.068], ["C", 0.3333, 0.3333, 0.068], ["C", 0.5, 0.6667, 0.068], ["C", 0.5, 0.1667, 0.068], ["C", 0.6667, 0.5, 0.068], ["C", 0.8333, 0.8333, 0.068], ["C", 0.6667, 1.0, 0.068], ["C", 0.8333, 0.3333, 0.068], ["C", 0.0, 0.6667, 0.068], ["C", 0.0, 0.1667, 0.068], ["Si", 0.1667, 0.5, 0.109], ["Si", 0.3333, 0.8333, 0.109], ["Si", 0.1667, 1.0, 0.109], ["Si", 0.3333, 0.3333, 0.109], ["Si", 0.5, 0.6667, 0.109], ["Si", 0.5, 0.1667, 0.109], ["Si", 0.6667, 0.5, 0.109], ["Si", 0.8333, 0.8333, 0.109], ["Si", 0.6667, 1.0, 0.109], ["Si", 0.8333, 0.3333, 0.109], ["Si", 0.0, 0.6667, 0.109], ["Si", 0.0, 0.1667, 0.109], ["C", 0.1667, 0.6667, 0.1226], ["C", 0.3333, 0.0, 0.1226], ["C", 0.1667, 0.1667, 0.1226], ["C", 0.3333, 0.5, 0.1226], ["C", 0.5, 0.8333, 0.1226], ["C", 0.5, 0.3333, 0.1226], ["C", 0.6667, 0.6667, 0.1226], ["C", 0.8333, 0.0, 0.1226], ["C", 0.6667, 0.1667, 0.1226], ["C", 0.8333, 0.5, 0.1226], ["C", 0.0, 0.8333, 0.1226], ["C", 0.0, 0.3333, 0.1226], ["Si", 0.1667, 0.6667, 0.1635], ["Si", 0.3333, 0.0, 0.1635], ["Si", 0.1667, 0.1667, 0.1635], ["Si", 0.3333, 0.5, 0.1635], ["Si", 0.5, 0.8333, 0.1635], ["Si", 0.5, 0.3333, 0.1635], ["Si", 0.6667, 0.6667, 0.1635], ["Si", 0.8333, 0.0, 0.1635], ["Si", 0.6667, 0.1667, 0.1635], ["Si", 0.8333, 0.5, 0.1635], ["Si", 0.0, 0.8333, 0.1635], ["Si", 0.0, 0.3333, 0.1635], ["C", 1.0, 0.5, 0.177], ["C", 0.1667, 0.8333, 0.177], ["C", 0.0, 0.0, 0.177], ["C", 0.1667, 0.3333, 0.177], ["C", 0.3333, 0.6667, 0.177], ["C", 0.3333, 0.1667, 0.177], ["C", 0.5, 0.5, 0.177], ["C", 0.6667, 0.8333, 0.177], ["C", 0.5, 1.0, 0.177], ["C", 0.6667, 0.3333, 0.177], ["C", 0.8333, 0.6667, 0.177], ["C", 0.8333, 0.1667, 0.177], ["Si", 1.0, 0.5, 0.218], ["Si", 0.1667, 0.8333, 0.218], ["Si", 0.0, 0.0, 0.218], ["Si", 0.1667, 0.3333, 0.218], ["Si", 0.3333, 0.6667, 0.218], ["Si", 0.3333, 0.1667, 0.218], ["Si", 0.5, 0.5, 0.218], ["Si", 0.6667, 0.8333, 0.218], ["Si", 0.5, 1.0, 0.218], ["Si", 0.6667, 0.3333, 0.218], ["Si", 0.8333, 0.6667, 0.218], ["Si", 0.8333, 0.1667, 0.218], ["C", 0.1667, 0.6667, 0.2316], ["C", 0.3333, 0.0, 0.2316], ["C", 0.1667, 0.1667, 0.2316], ["C", 0.3333, 0.5, 0.2316], ["C", 0.5, 0.8333, 0.2316], ["C", 0.5, 0.3333, 0.2316], ["C", 0.6667, 0.6667, 0.2316], ["C", 0.8333, 0.0, 0.2316], ["C", 0.6667, 0.1667, 0.2316], ["C", 0.8333, 0.5, 0.2316], ["C", 0.0, 0.8333, 0.2316], ["C", 0.0, 0.3333, 0.2316], ["H", 0.1667, 0.6667, 0.2548], ["H", 0.3333, 0.0, 0.2548], ["H", 0.1667, 0.1667, 0.2548], ["H", 0.3333, 0.5, 0.2548], ["H", 0.5, 0.8333, 0.2548], ["H", 0.5, 0.3333, 0.2548], ["H", 0.6667, 0.6667, 0.2548], ["H", 0.8333, 0.0, 0.2548], ["H", 0.6667, 0.1667, 0.2548], ["H", 0.8333, 0.5, 0.2548], ["H", 0.0, 0.8333, 0.2548], ["H", 0.0, 0.3333, 0.2548], ["O", 0.1539, 0.1832, 0.674], ["Si", 0.984, 0.6771, 0.7598], ["Si", 0.8853, 0.6458, 0.898], ["O", 0.3079, 0.172, 0.6282], ["O", 0.8208, 0.5579, 0.7698], ["O", 0.8461, 0.8445, 0.7844], ["O", 0.3105, 0.2838, 0.7528], ["O", 0.4437, 0.8443, 0.8294], ["O", 0.7163, 0.6006, 0.8174], ["O", 0.552, 0.4714, 0.7317], ["O", 0.1338, 0.3264, 0.7157], ["Si", 0.4637, 0.1867, 0.805], ["O", 0.3841, 0.5846, 0.8367], ["O", 0.5265, 0.0035, 0.9646], ["O", 0.3649, 0.262, 0.8058], ["O", 0.2841, 0.7935, 0.9225], ["O", 0.7352, 0.5473, 0.9158], ["O", 0.4046, 0.2823, 0.7014], ["O", 0.691, 0.8446, 0.828], ["Si", 0.1467, 0.4788, 0.9521], ["Si", 0.2468, 0.6672, 0.7562], ["O", 0.0933, 0.9116, 0.6828], ["O", 0.1664, 0.9534, 0.9244], ["O", 0.024, 0.5109, 0.6276], ["P", 0.4322, 0.6046, 0.8697], ["O", 0.4029, 0.5205, 0.6897], ["O", 0.2896, 0.6007, 0.729], ["O", 0.0639, 0.7958, 0.7862], ["O", 0.4846, 0.5106, 0.8803], ["Si", 0.2459, 0.4865, 0.7031], ["O", 0.2949, 0.622, 0.9646], ["O", 0.9535, 0.8623, 0.8301], ["O", 0.5086, 0.2175, 0.7437], ["Si", 0.0904, 0.9351, 0.7175], ["O", 0.1027, 0.4396, 0.9194], ["O", 0.0186, 0.0388, 0.7204], ["Si", 0.5077, 0.8301, 0.6411], ["O", 0.7999, 0.137, 0.9643], ["O", 0.6629, 0.3607, 0.6287], ["O", 0.3319, 0.1851, 0.8795], ["O", 0.8827, 0.3791, 0.6728], ["O", 0.3056, 0.8341, 0.7521], ["O", 0.6397, 0.1294, 0.6752], ["O", 0.6549, 0.0012, 0.919], ["Si", 0.0159, 0.9121, 0.7936], ["O", 0.0734, 0.6719, 0.6739], ["O", 0.3084, 0.1545, 0.9647], ["O", 0.9065, 0.8002, 0.8864], ["O", 0.7245, 0.2661, 0.8989], ["Si", 0.0293, 0.9071, 0.8635], ["O", 0.0129, 0.6858, 0.9222], ["P", 0.4385, 0.3021, 0.7351], ["O", 0.0506, 0.0631, 0.8701], ["Si", 0.1441, 0.4453, 0.8858], ["Si", 0.1723, 0.841, 0.665], ["O", 0.1613, 0.1868, 0.9208], ["O", 0.8276, 0.1801, 0.6313], ["O", 0.0209, 0.027, 0.6276], ["Si", 0.6337, 0.1067, 0.8905], ["O", 0.4458, 0.1129, 0.8365], ["O", 0.9292, 0.5974, 0.8687], ["Si", 0.7742, 0.7705, 0.8152], ["Si", 0.5887, 0.8842, 0.8478], ["Si", 0.3572, 0.0589, 0.8661], ["O", 0.6629, 0.8666, 0.9636], ["O", 0.1662, 0.8456, 0.6299], ["O", 0.0176, 0.4205, 0.8642], ["O", 0.2503, 0.0157, 0.7318], ["O", 0.5188, 0.5023, 0.6273], ["O", 0.8211, 0.6545, 0.966], ["O", 0.889, 0.4827, 0.8188], ["O", 0.8076, 0.6447, 0.6286], ["O", 0.1689, 0.5003, 0.6744], ["O", 0.3606, 0.6898, 0.6283], ["O", 0.0123, 0.4898, 0.9667], ["Si", 0.044, 0.1715, 0.6995], ["O", 0.1625, 0.6491, 0.8331], ["Si", 0.3176, 0.6787, 0.8204], ["O", 0.5027, 0.0058, 0.7225], ["O", 0.1503, 0.8113, 0.9663], ["Si", 0.8079, 0.2061, 0.6658], ["Si", 0.1644, 0.0801, 0.9443], ["O", 0.1906, 0.3334, 0.875], ["Si", 0.2327, 0.255, 0.7868], ["O", 0.1647, 0.3151, 0.6267], ["P", 0.1636, 0.8085, 0.9324], ["Si", 0.7591, 0.4856, 0.8014], ["Si", 0.1898, 0.1941, 0.8861], ["Si", 0.6886, 0.5135, 0.9494], ["O", 0.1635, 0.3467, 0.7936], ["O", 0.0213, 0.0097, 0.965], ["O", 0.0704, 0.5909, 0.7556], ["Si", 0.0359, 0.5148, 0.6624], ["O", 0.523, 0.8498, 0.6757], ["O", 0.5052, 0.9715, 0.6271], ["O", 0.12, 0.0741, 0.7871], ["O", 0.6778, 0.3664, 0.9639], ["O", 0.6766, 0.0413, 0.8619], ["O", 0.6276, 0.323, 0.8004], ["P", 0.6614, 0.0034, 0.9511], ["Si", 0.5089, 0.4607, 0.6966], ["O", 0.9876, 0.7769, 0.7328], ["O", 0.6474, 0.827, 0.6275], ["Si", 0.661, 0.5042, 0.641], ["O", 0.1548, 0.3418, 0.9665], ["O", 0.5392, 0.5071, 0.9626], ["Si", 0.1628, 0.1724, 0.6402], ["O", 0.3132, 0.6505, 0.7865], ["O", 0.8934, 0.1444, 0.6852], ["O", 0.5452, 0.7689, 0.8744], ["O", 0.4552, 0.0264, 0.8879], ["O", 0.3395, 0.9317, 0.6754], ["Si", 0.0006, 0.5372, 0.8452], ["O", 0.1875, 0.9194, 0.8617], ["Si", 0.501, 0.9831, 0.6884], ["O", 0.4153, 0.0536, 0.7824], ["O", 0.6442, 0.5083, 0.6755], ["O", 0.296, 0.5989, 0.8845], ["Si", 0.3903, 0.0108, 0.7473]]}, "definitions": "The barrier for holes is the channel's valence edge less the insulator's, and that for electrons is the insulator's conduction edge less the channel's. By our own rule, the glass's valence edge passes over one filled level for every 20 anions, which in oxides usually puts it 0.2 to 0.7 eV under the highest, and with nitrogen can put it further. Its conduction edge passes over up to as many empty levels that are spread over fewer than ten atoms.", "run_times": ["r²SCAN and HSE06 on the channel's crystal (8 atoms): 8 s on 16 vCPUs (Intel Xeon).", "melt, quench and vibrations of the glass with PET-MAD, 6 runs (116 atoms): 1,612 to 3,331 s each on 4 vCPUs (AMD EPYC, Intel Xeon).", "r²SCAN relaxation of the glass in the DFT code, 6 runs (116 atoms): 200 to 483 s each on 16 vCPUs (AMD EPYC).", "levels of the glass in the DFT code, once with HSE06 and twice with dielectric-dependent PBE0, 6 runs (116 atoms): 255 to 432 s each on 16 vCPUs (AMD EPYC, Intel Xeon).", "melt and quench of the insulator on the channel with PET-MAD, 10 runs (287 atoms): 837 to 2,538 s each on 16 vCPUs (AMD EPYC, Intel Xeon).", "r²SCAN relaxation of the stack in the DFT code, 10 runs (383 atoms): 173 to 317 s each on 16 vCPUs (AMD EPYC)."]}